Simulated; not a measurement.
{"subject": "A step of wet etching: the Si–O bond of Si(CH₃)(OH)₂–OSi(OH)₃, attacked in water by water, helped by NH₃, with 3 further water molecules", "context": "The cluster is a free molecule that stands for one site of a low-k organosilicate, with no lattice to hold it. The etchant is met in ammonia and the SC-1 clean. Clusters and etchants are crossed systematically, so this needn't be a workable etch, and one step's rate isn't a film's etch rate.", "cluster_smiles": "C[Si:1](O)(O)[O:2][Si](O)(O)O", "etchant_smiles": "[OH2:3].N", "numbered_atoms": "1 is the centre, 2 leaves it, and 3 or an atom like it attacks. Protons on N, O, S and halogens are free to move, so the names are of the starting forms.", "total_charge": 0, "method": {"search": "A learned potential (OrbMol-v2), with a correction for the solvent that we fitted to DFT, searched at random for the complexes, intermediates and saddles, with protons passing directly or by way of the other molecules. It kept only paths on which the named etchant breaks the named bond, though a water may bind the centre too, and which leave the cluster's other bonds whole. So an attack by another of the molecules, on another bond or on a capping group may be faster. Most of that search ran on a quicker network that we taught to copy the potential, which then refined the lowest. All structures are closed shells, so no path by way of radicals, or of the solid's own electrons and holes, was searched.", "structures_and_vibrations": "B3LYP-D4 in PySCF, in a C-PCM continuum of water with SMD's radii (but at least 2 Å for metals), then converged the lowest candidates, followed each saddle downhill to both its ends by relaxations in short steps, and gave the vibrations, by differences of its forces. Its basis is def2-SVP on H to F, and def2-TZVP on heavier atoms without the main groups' f functions, with diffuse functions on N, chalcogens and halogens. Every structure, vibration and energy here is from DFT or beyond. ", "energies": "Final energies are single points by PySCF, in the def2-TZVPD basis with density fitting, in SMD's continuum of water at 25 °C, with SMD18's radii for Br and I and at least 2 Å for each metal. Elements past Kr have def2's scalar-relativistic core potentials, and there is no other relativity, no spin–orbit coupling and no counterpoise correction. The second continuum is C-PCM, with 1.2 times the van der Waals radii (1.32 Å for H, and at least 2.4 Å for metals) and no surface tensions. The values in a vacuum are on the same structures. There most ions with two or more negative charges don't bind their last electrons, which only the basis holds in. CCSD(T) is a composite estimate of its basis limit in a vacuum, with ωB97M-V's solvation energy added: Hartree–Fock in quadruple zeta, MP2's correlation extrapolated from triple and quadruple zeta (both by PySCF), and Psi4's DLPNO-CCSD(T) less its local MP2 in triple zeta, with its normal cut-offs, but for a tight one on pairs and looser ones on triples. The bases are jun-cc-pV(n+d)Z for H, B to F and Al to Cl, cc-pwCVnZ for the d block, and aug-cc-pwCVnZ less its highest diffuse shell for the heavier p block, with core potentials from Cu on. The d block's outer cores and the heavier p block's d shells are correlated, and other cores are frozen. On 14 small reactions of ours, the local approximation was 0.014 eV (0.6% of their mean size) from canonical CCSD(T) on average, and at most 0.04 eV (3%), and bound every complex a little too weakly.", "charges_and_bond_orders": "Charges, Wiberg's bond orders (both in intrinsic atomic orbitals) and frontier levels are ωB97M-V's in SMD. Atoms are numbered by their lines in that point's own structure, and angles are in degrees.", "free_energies": "A free energy adds to each method's energy the zero-point and thermal terms of a rigid rotor and harmonic oscillator, with Grimme's free-rotor entropy for soft modes, at 1 mol/L. Each state is the lowest arrangement that was found for it, with no symmetry number or entropy of conformers, so values are for one bond. Changes of conformer and of hydrogen bonds, the moves of protons away from an intermediate's centre or within the reactants' and products' complexes, and a metal's uptake of water are all taken to be fast.", "barriers_and_rates": "The barrier is the largest rise in free energy along the path, from the separate reactants, their complex, or any intermediate that is reached before that rise's top. B3LYP-D4, with estimated thermal terms, judges which minima off the path are so reached. But where such a minimum seemed deep enough to raise the barrier, and its way in lay within about 30 kJ/mol of that top, ωB97M-V at 25 °C settles it for all methods. Every method's barrier is along the path that is lowest by ωB97M-V, which needn't be its own lowest. Rates are Eyring's, with no tunnelling or recrossing. The continuum is that of pure water at 25 °C at every temperature, which is a rough stand-in for a hot or concentrated bath, and its own entropy is counted in the energy. Bringing molecules together costs a gas's entropy here, so a barrier from the separate reactants probably grows too fast with temperature, by roughly 15 kJ/mol in 100 K, and these rates give no reliable activation energy."}, "known_errors": "These calculations missed their check against measurements, in every method. On 31 measured rates of molecules in water, ωB97M-V's barriers are 13 kJ/mol (17%) off on average, which is over a hundredfold in rate. It orders 49 of 53 clearly different pairs of molecules' rates rightly, but its differences are about as far off as the measured ones are large. Against 19 etch rates of Si, Ge and their compounds, each taken as one site's barrier, it's 27 kJ/mol (30%) off, and orders only 16 of 21 clear pairs rightly, so it doesn't predict selectivities. Its 22 activation energies are 30 kJ/mol (51%) too low on average. No molecule tested an oxidation, fluoride's attack on Si, or any bond of Si or Ge but Si–O, and nothing tested HfO₂, ZrO₂, a low-k film or any III–V compound but AlN. For Si–O bonds, ωB97M-V's barriers are 13 kJ/mol (19%) too high on average for four methylsiloxanes with H₃O⁺ and OH⁻, but 30 (30%) too low against six etch rates of silica. Water's own path also runs in such a bath, so a barrier above water's doesn't mean that this etchant slows the step. In our own tests, three new searches in place of the one, with an earlier and less thorough way of following them up, moved 102 barriers by 4 kJ/mol (6%) on average, 13 of them by over 10, and by at most 26. Converging and vibrating the structures again in a triple-zeta basis on every atom moved 21 smaller cases' barriers by 1.2 kJ/mol (1.4%) on average, and by at most 4. The forces leave out the grid's response. Adding it, on a finer grid, moved 34 structures' free energies by 0.3 kJ/mol on average (0.4% of a typical barrier), and by at most 3.", "separate_reactants": {"about": "The zero of every level is the cluster alone at 1 mol/L, and the etchant together with its waters at 1 mol/L, each in the continuum.", "cluster": {"centre": "Si2", "centre's_charge": 1.86, "centre's_neighbours": [{"atoms": "Si2–O5", "group": "O(Si), which leaves", "length_ang": 1.644, "bond_order": 0.7, "charge": -1.02, "hydrogen_bonds_accepted": 0}, {"atoms": "Si2–C1", "group": "CH₃", "length_ang": 1.836, "bond_order": 0.81, "charge": -0.94, "angle_from_the_leaving_atom": 112}, {"atoms": "Si2–O3", "group": "OH", "length_ang": 1.657, "bond_order": 0.72, "charge": -0.9, "hydrogen_bonds_accepted": 1, "angle_from_the_leaving_atom": 102}, {"atoms": "Si2–O4", "group": "OH", "length_ang": 1.644, "bond_order": 0.77, "charge": -0.91, "hydrogen_bonds_accepted": 0, "angle_from_the_leaving_atom": 110}], "highest_filled_eV": -11.26, "lowest_empty_eV": 0.559}, "etchant_with_its_waters": {"molecules": "NH₃ + 4 H₂O", "highest_filled_eV": -10.638, "imaginary_modes_counted_as_real_per_cm": ["34i"]}}, "mechanism": "associative: the centre takes a new group, and the bond breaks afterwards", "lowest_path_found": [{"point": "the reactants' complex", "molecules": "Si₂CH₇O₆⁻ + NH₄⁺ + 4 H₂O", "free_energy_at_25_C_kJ_per_mol": {"ωB97M-V": 8.6, "PBE0-D3(BJ)": -0.6, "r²SCAN-D4": -7.1, "LC-ωPBE-D3(BJ)": 7.9, "ωB97M-V in C-PCM": 13.3}, "energy_without_thermal_terms_by_ωB97M-V_kJ_per_mol": -78.9, "centre": "Si2", "centre's_charge": 1.82, "centre's_neighbours": [{"atoms": "Si2–O5", "group": "O(Si), which leaves", "length_ang": 1.645, "bond_order": 0.72, "charge": -1.02, "hydrogen_bonds_accepted": 0}, {"atoms": "Si2–C1", "group": "CH₃", "length_ang": 1.84, "bond_order": 0.82, "charge": -0.93, "angle_from_the_leaving_atom": 111}, {"atoms": "Si2–O3", "group": "OH", "length_ang": 1.66, "bond_order": 0.72, "charge": -0.91, "hydrogen_bonds_accepted": 1, "angle_from_the_leaving_atom": 108}, {"atoms": "Si2–O4", "group": "OH", "length_ang": 1.644, "bond_order": 0.78, "charge": -0.94, "hydrogen_bonds_accepted": 0, "angle_from_the_leaving_atom": 109}]}, {"point": "saddle 1", "what": "Between the two ends of its descents, Si2–O12 forms.", "unstable_mode_per_cm": "183i", "that_mode_mostly_changes": ["Si2–O12"], "free_energy_at_25_C_kJ_per_mol": {"ωB97M-V": 68.9, "PBE0-D3(BJ)": 62.4, "r²SCAN-D4": 52.9, "LC-ωPBE-D3(BJ)": 68.5, "ωB97M-V in C-PCM": 68.2}, "energy_without_thermal_terms_by_ωB97M-V_kJ_per_mol": -14.8, "centre": "Si2", "centre's_charge": 1.8, "centre's_neighbours": [{"atoms": "Si2–O5", "group": "O(Si), which leaves", "length_ang": 1.649, "bond_order": 0.69, "charge": -1.02, "hydrogen_bonds_accepted": 0}, {"atoms": "Si2–C1", "group": "CH₃", "length_ang": 1.863, "bond_order": 0.79, "charge": -0.92, "angle_from_the_leaving_atom": 117}, {"atoms": "Si2–O3", "group": "OH", "length_ang": 1.718, "bond_order": 0.62, "charge": -0.89, "hydrogen_bonds_accepted": 1, "angle_from_the_leaving_atom": 95}, {"atoms": "Si2–O4", "group": "OH", "length_ang": 1.666, "bond_order": 0.73, "charge": -0.92, "hydrogen_bonds_accepted": 0, "angle_from_the_leaving_atom": 118}, {"atoms": "Si2–O12", "group": "OH", "length_ang": 2.308, "bond_order": 0.23, "charge": -0.87, "hydrogen_bonds_accepted": 2, "angle_from_the_leaving_atom": 81}]}, {"point": "intermediate 1", "what": "an adduct", "molecules": "Si₂CH₉O₇⁻ + NH₄⁺ + 3 H₂O", "free_energy_at_25_C_kJ_per_mol": {"ωB97M-V": 60.8, "PBE0-D3(BJ)": 56.7, "r²SCAN-D4": 48.8, "LC-ωPBE-D3(BJ)": 60.3, "ωB97M-V in C-PCM": 63.2}, "energy_without_thermal_terms_by_ωB97M-V_kJ_per_mol": -30.1, "centre": "Si2", "centre's_charge": 1.77, "centre's_neighbours": [{"atoms": "Si2–O5", "group": "O(Si), which leaves", "length_ang": 1.68, "bond_order": 0.65, "charge": -1.02, "hydrogen_bonds_accepted": 0}, {"atoms": "Si2–C1", "group": "CH₃", "length_ang": 1.885, "bond_order": 0.77, "charge": -0.91, "angle_from_the_leaving_atom": 119}, {"atoms": "Si2–O3", "group": "OH", "length_ang": 1.808, "bond_order": 0.53, "charge": -0.89, "hydrogen_bonds_accepted": 1, "angle_from_the_leaving_atom": 89}, {"atoms": "Si2–O4", "group": "OH", "length_ang": 1.697, "bond_order": 0.7, "charge": -0.92, "hydrogen_bonds_accepted": 0, "angle_from_the_leaving_atom": 120}, {"atoms": "Si2–O12", "group": "OH", "length_ang": 1.855, "bond_order": 0.46, "charge": -0.84, "hydrogen_bonds_accepted": 2, "angle_from_the_leaving_atom": 87}]}, {"point": "saddle 2", "what": "Between the two ends of its descents, Si2–O5 breaks.", "unstable_mode_per_cm": "158i", "that_mode_mostly_changes": ["Si2–O5"], "free_energy_at_25_C_kJ_per_mol": {"ωB97M-V": 71.8, "PBE0-D3(BJ)": 69.9, "r²SCAN-D4": 64.4, "LC-ωPBE-D3(BJ)": 73.0, "ωB97M-V in C-PCM": 79.2}, "energy_without_thermal_terms_by_ωB97M-V_kJ_per_mol": -12.3, "centre": "Si2", "centre's_charge": 1.8, "centre's_neighbours": [{"atoms": "Si2–O5", "group": "O(Si), which leaves", "length_ang": 2.309, "bond_order": 0.21, "charge": -1.05, "hydrogen_bonds_accepted": 1}, {"atoms": "Si2–C1", "group": "CH₃", "length_ang": 1.857, "bond_order": 0.79, "charge": -0.92, "angle_from_the_leaving_atom": 86}, {"atoms": "Si2–O3", "group": "OH", "length_ang": 1.667, "bond_order": 0.73, "charge": -0.92, "hydrogen_bonds_accepted": 0, "angle_from_the_leaving_atom": 77}, {"atoms": "Si2–O4", "group": "OH", "length_ang": 1.702, "bond_order": 0.67, "charge": -0.94, "hydrogen_bonds_accepted": 0, "angle_from_the_leaving_atom": 173}, {"atoms": "Si2–O12", "group": "OH", "length_ang": 1.687, "bond_order": 0.67, "charge": -0.87, "hydrogen_bonds_accepted": 1, "angle_from_the_leaving_atom": 80}]}, {"point": "the products' complex", "molecules": "SiCH₆O₃ + SiH₃O₄⁻ + NH₄⁺ + 3 H₂O", "free_energy_at_25_C_kJ_per_mol": {"ωB97M-V": 27.6, "PBE0-D3(BJ)": 15.6, "r²SCAN-D4": 9.4, "LC-ωPBE-D3(BJ)": 26.0, "ωB97M-V in C-PCM": 32.1}, "energy_without_thermal_terms_by_ωB97M-V_kJ_per_mol": -54.6, "centre": "Si2", "centre's_charge": 1.83, "centre's_neighbours": [{"atoms": "Si2–O5", "group": "O(Si), which leaves", "length_ang": 3.592, "bond_order": 0, "charge": -1.08, "hydrogen_bonds_accepted": 2}, {"atoms": "Si2–C1", "group": "CH₃", "length_ang": 1.845, "bond_order": 0.8, "charge": -0.94}, {"atoms": "Si2–O3", "group": "OH", "length_ang": 1.632, "bond_order": 0.79, "charge": -0.93, "hydrogen_bonds_accepted": 1}, {"atoms": "Si2–O4", "group": "OH", "length_ang": 1.653, "bond_order": 0.73, "charge": -0.91, "hydrogen_bonds_accepted": 1}, {"atoms": "Si2–O14", "group": "OH", "length_ang": 1.663, "bond_order": 0.71, "charge": -0.9, "hydrogen_bonds_accepted": 1}]}], "barrier": {"at_25_C_kJ_per_mol": {"ωB97M-V": 71.8, "PBE0-D3(BJ)": 70.5, "r²SCAN-D4": 71.5, "LC-ωPBE-D3(BJ)": 73.0, "ωB97M-V in C-PCM": 79.2}, "range_over_the_methods_kJ_per_mol": 8.7, "that_range_as_percent_of_ωB97M-V's_barrier": 12, "by_ωB97M-V_it_runs": "from the separate reactants to saddle 2", "its_parts_by_ωB97M-V_kJ_per_mol": {"energy_in_a_vacuum": 31.6, "the_continuum": -44.0, "zero_point_energy": 19.8, "thermal_enthalpy": -6.5, "minus_T_times_entropy": 70.9}, "the_same_rise_by_the_structures'_B3LYP-D4_kJ_per_mol": 65.8}, "rates": [{"celsius": 25, "barrier_by_ωB97M-V_kJ_per_mol": 71.8, "log10_of_the_rate_per_second_with_1_mol_per_L_of_etchant": {"ωB97M-V": 0.2, "PBE0-D3(BJ)": 0.4, "r²SCAN-D4": 0.3, "LC-ωPBE-D3(BJ)": 0.0, "ωB97M-V in C-PCM": -1.1}, "log10_of_the_dilute_rate_constant_from_the_separate_reactants_by_ωB97M-V_L_per_mol_s": 0.2}, {"celsius": 80, "barrier_by_ωB97M-V_kJ_per_mol": 84.8, "log10_of_the_rate_per_second_with_1_mol_per_L_of_etchant": {"ωB97M-V": 0.3, "PBE0-D3(BJ)": 0.6, "r²SCAN-D4": 1.4, "LC-ωPBE-D3(BJ)": 0.1, "ωB97M-V in C-PCM": -0.8}}], "net_reaction": {"about": "That bond's reaction with the neutral reagent, between separate molecules in the continuum with no explicit water, each at 1 mol/L but for water, which is pure. Against eight measured equilibria, ωB97M-V's net reactions are 28 kJ/mol (109%) too favourable for the four in which HF replaces a borate's OH, and 6 (47%) off on average for the rest.", "smiles": "C[Si](O)(O)O[Si](O)(O)O + O >> C[Si](O)(O)O + O[Si](O)(O)O", "free_energy_at_25_C_kJ_per_mol": {"ωB97M-V": 4.4, "PBE0-D3(BJ)": 4.9, "r²SCAN-D4": 3.5, "LC-ωPBE-D3(BJ)": 5.9, "CCSD(T)": 5.7, "ωB97M-V in C-PCM": 6.7}, "energy_without_thermal_terms_by_ωB97M-V_kJ_per_mol": 22.9}, "starts_in_the_search": 10875, "series": ["Si–OSi(OH)₃, with OH or CH₃ on the centre, in which what changes is the number of CH₃ groups on the centre", "Si(CH₃)(OH)₂–OSi(OH)₃ with each etchant"], "structures_ang": {"the separate cluster": ["C 2.202 -0.424 -1.219", "Si 0.747 -0.861 -0.187", "O -0.533 -1.465 -1.049", "O 1.252 -1.930 0.954", "O 0.080 0.462 0.525", "Si -1.331 1.271 0.646", "O -1.255 2.757 -0.022", "O -1.730 1.491 2.215", "O -2.477 0.441 -0.173", "H 3.002 0.012 -0.599", "H 1.919 0.311 -1.988", "H 2.605 -1.317 -1.722", "H -0.440 -2.293 -1.544", "H 0.608 -2.295 1.581", "H -0.762 3.458 0.430", "H -1.741 0.724 2.807", "H -2.147 -0.343 -0.656"], "the reactants' complex": ["C -0.817 -3.166 2.384", "Si -1.068 -1.627 1.409", "O -0.145 -0.426 2.089", "O -2.657 -1.205 1.417", "O -0.581 -1.832 -0.148", "Si -0.089 -0.983 -1.478", "O -0.417 -1.899 -2.817", "O -0.764 0.465 -1.509", "O 1.559 -0.956 -1.484", "O -0.513 1.903 0.795", "N 1.022 2.320 -2.286", "O 2.240 2.379 0.300", "O -3.293 0.410 -0.680", "O 2.423 -0.253 1.052", "H -1.340 -4.014 1.915", "H -1.203 -3.048 3.409", "H 0.254 -3.414 2.448", "H -0.308 0.493 1.733", "H -2.965 -0.603 0.688", "H -1.320 -1.855 -3.164", "H 0.405 2.240 0.728", "H 1.977 -0.738 -0.620", "H 1.612 1.990 -3.055", "H -0.649 1.423 -0.065", "H 0.602 3.216 -2.550", "H 0.261 1.598 -2.066", "H 1.598 2.443 -1.429", "H 2.468 1.474 0.620", "H 2.877 2.983 0.710", "H -3.530 1.302 -0.388", "H -2.366 0.493 -1.055", "H 3.130 -0.713 1.528", "H 1.596 -0.399 1.571"], "saddle 1": ["C 1.380 1.803 2.051", "Si -0.131 0.838 1.547", "O -0.590 0.088 3.023", "O -1.569 1.637 1.284", "O 0.120 -0.573 0.731", "Si -0.502 -1.743 -0.208", "O 0.581 -2.099 -1.388", "O -0.727 -3.099 0.666", "O -1.932 -1.272 -0.856", "O -1.364 -2.477 3.206", "N 2.376 0.280 -1.221", "O 0.326 1.713 -0.540", "O -1.339 0.933 -2.319", "O 0.103 -0.887 -3.742", "H 1.502 1.809 3.145", "H 1.334 2.844 1.699", "H 2.282 1.347 1.613", "H -0.776 0.682 3.764", "H -1.555 2.109 0.437", "H 0.394 -1.748 -2.301", "H -0.990 -2.956 1.616", "H -1.891 -0.451 -1.410", "H -2.320 -2.504 3.365", "H -1.128 -1.510 3.193", "H 1.528 0.947 -0.944", "H 3.115 0.331 -0.515", "H -1.944 1.632 -2.608", "H 0.551 2.654 -0.511", "H 2.768 0.541 -2.130", "H -0.466 -0.162 -3.380", "H -0.692 1.349 -1.636", "H -0.463 -1.369 -4.364", "H 2.019 -0.686 -1.270"], "intermediate 1": ["C 1.513 1.695 2.014", "Si -0.030 0.874 1.308", "O -0.435 0.006 2.841", "O -1.522 1.683 1.307", "O 0.118 -0.609 0.534", "Si -0.627 -1.845 -0.193", "O 0.359 -2.517 -1.319", "O -0.971 -3.071 0.827", "O -2.035 -1.325 -0.871", "O -1.960 -2.107 3.128", "N 2.370 0.400 -1.528", "O 0.291 1.647 -0.347", "O -1.268 0.864 -2.316", "O 0.591 -0.779 -3.447", "H 1.573 1.662 3.112", "H 1.599 2.745 1.692", "H 2.400 1.170 1.618", "H -0.383 0.568 3.627", "H -2.058 1.454 2.079", "H 0.482 -1.998 -2.148", "H -1.379 -2.804 1.695", "H -1.945 -0.515 -1.429", "H -2.887 -1.842 3.039", "H -1.428 -1.254 3.060", "H 3.133 1.018 -1.820", "H 1.949 -0.060 -2.356", "H -1.832 1.571 -2.661", "H 0.368 2.610 -0.298", "H 1.601 0.955 -1.036", "H -0.142 -0.143 -3.255", "H -0.711 1.266 -1.579", "H 0.526 -1.005 -4.386", "H 2.740 -0.315 -0.894"], "saddle 2": ["C -1.821 0.471 2.507", "Si -0.356 1.470 1.956", "O 1.157 1.227 2.612", "O -0.698 2.940 2.742", "O 0.366 -0.445 0.888", "Si -0.191 -1.910 0.596", "O -1.585 -1.858 -0.299", "O 0.902 -2.883 -0.165", "O -0.508 -2.819 1.948", "O 1.296 -2.410 -2.826", "N 2.128 0.521 -0.827", "O -0.383 1.997 0.353", "O -1.663 0.591 -1.548", "O 0.479 0.190 -3.156", "H -2.577 1.122 2.972", "H -1.513 -0.274 3.258", "H -2.291 -0.064 1.671", "H 1.510 0.393 2.256", "H 0.034 3.572 2.787", "H -1.726 -1.006 -0.773", "H 1.066 -2.706 -1.124", "H -1.083 -2.417 2.615", "H 1.007 -1.485 -3.015", "H 2.237 -2.432 -3.057", "H 1.428 0.118 -0.106", "H 2.973 -0.056 -0.868", "H -2.478 1.050 -1.801", "H -0.591 2.941 0.278", "H 2.389 1.476 -0.567", "H -0.379 0.374 -2.696", "H -1.237 1.146 -0.841", "H 0.436 0.640 -4.012", "H 1.671 0.528 -1.758"], "the products' complex": ["C 0.488 -1.124 -3.428", "Si 0.261 -0.024 -1.965", "O -1.157 -0.363 -1.232", "O 1.534 -0.127 -0.915", "O -1.576 0.662 1.044", "Si -0.971 -0.080 2.319", "O 0.409 0.585 2.917", "O -0.629 -1.675 1.984", "O -1.951 -0.030 3.659", "O -1.834 -2.794 -0.189", "N -0.473 2.926 0.167", "O 1.739 -2.216 0.733", "O 2.022 1.730 1.018", "O 0.186 1.583 -2.385", "H -0.367 -1.045 -4.118", "H 1.404 -0.855 -3.979", "H 0.578 -2.176 -3.109", "H -1.345 0.061 -0.302", "H 1.640 -0.945 -0.351", "H 1.038 0.981 2.266", "H -1.163 -2.113 1.273", "H -2.831 -0.423 3.568", "H -1.650 -1.981 -0.719", "H -2.798 -2.883 -0.183", "H 0.470 2.950 0.584", "H -0.362 2.767 -0.847", "H -0.970 3.803 0.342", "H 2.496 -2.120 1.330", "H 0.941 -2.044 1.292", "H 2.970 1.816 1.196", "H 1.941 1.090 0.267", "H 0.953 1.983 -2.821", "H -0.992 2.082 0.583"]}, "run_times": ["search by a learned potential (OrbMol-v2) plus a model of solvation (33 atoms): 824 s on 32 vCPUs (Intel Xeon).", "convergence of saddles, with the descents to their ends, by B3LYP-D4 in C-PCM water, in PySCF, 2 runs (33 atoms): 903 to 1,118 s each on 16 vCPUs (AMD EPYC).", "relaxation of the lowest candidates by B3LYP-D4 in C-PCM water, in PySCF, 3 runs (33 atoms): 474 to 770 s each on 16 vCPUs (AMD EPYC, Intel Xeon).", "vibrations by B3LYP-D4 in C-PCM water, in PySCF, 5 runs (33 atoms): 959 to 2,504 s each on 32 vCPUs (AMD EPYC, Intel Xeon).", "search by a learned potential (OrbMol-v2) plus a model of solvation, 3 runs (11 to 17 atoms): 84 to 433 s each on 16 vCPUs (AMD EPYC, Intel Xeon).", "relaxation of the lowest candidates by B3LYP-D4 in C-PCM water, in PySCF (17 atoms): 182 s on 8 vCPUs (AMD EPYC).", "vibrations by B3LYP-D4 in C-PCM water, in PySCF (17 atoms): 207 s on 16 vCPUs (AMD EPYC).", "relaxation of the lowest candidates by B3LYP-D4 in C-PCM water, in PySCF, 4 runs (3 to 16 atoms): 17 to 155 s each on 4 vCPUs (AMD EPYC).", "vibrations by B3LYP-D4 in C-PCM water, in PySCF, 4 runs (3 to 16 atoms): 7 to 267 s each on 4 vCPUs (AMD EPYC).", "search by a learned potential (OrbMol-v2) plus a model of solvation, 2 runs (3 to 9 atoms): 10 to 208 s each on 4 vCPUs (AMD EPYC).", "def2-TZVPD single points in PySCF, in four functionals in SMD water, and in ωB97M-V also in C-PCM and a vacuum, 5 runs (33 atoms): 873 to 1,134 s each on 8 vCPUs (Intel Xeon).", "def2-TZVPD single points in PySCF, in four functionals in SMD water, and in ωB97M-V also in C-PCM and a vacuum, 5 runs (3 to 17 atoms): 18 to 350 s each on 4 vCPUs (AMD EPYC, Intel Xeon)."]}